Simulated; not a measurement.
{"formula": "TiVRu2", "space_group": "Fm-3m", "property": "magnetic ground state among collinear orders", "method": {"name": "r²SCAN", "program": "dft", "known_error": "On metals of V to Ni other than oxides and halides in our tests, it told rightly whether a magnet has a net moment or is an antiferromagnet in 82 of 96, made strong magnets' net moments 14% too large on average, and gave moments to 13 of 22 that have no magnetic order. Its competing phases and elements may have used any of our builds. Put on one zero, their energies agreed within 0.13 meV per atom in nine of ten, but about one magnetic run in fifty ended in another state."}, "notes": ["The moments are spins alone, and a site's is that within a sphere whose radius is about 0.4 of its atom's shortest bond.", "Plain r²SCAN's moments in the antiferromagnetic metals that we tested were about right where the measured ones are large, but 1 to 2 μB too high where those are about 2 μB or less. Plain r²SCAN also gives moments, small or large, to many metals that have no magnetic order."], "caution": "Some of these results are doubtful; see the notes after them.", "values": {"magnetic_order": "antiferromagnetic", "kind_of_order_is_decided_in_this_method": true, "net_moment_μB_per_formula_unit": 0.0, "site_moments_μB": {"Ti": [0.05, -0.05], "V": [0.67, -0.67]}, "list_of_orders": [{"order": "the ground state's order (spins opposed in 2/3 of the V–V pairs at 4.28 Å and none at 6.05 Å)", "energy_meV_per_magnetic_atom": -13.7}, {"order": "spins opposed in half of the V–V pairs at 4.28 Å and all at 6.05 Å", "energy_meV_per_magnetic_atom": -13.1}, {"order": "spins opposed in 2/3 of the V–V pairs at 4.28 Å and 1/3 at 6.05 Å", "energy_meV_per_magnetic_atom": -10.9}, {"order": "spins opposed in 7/12 of the V–V pairs at 4.28 Å and half at 6.05 Å", "energy_meV_per_magnetic_atom": -8.6}, {"order": "parallel spins (0.4 μB on V)", "energy_meV_per_magnetic_atom": 0}]}, "structure": {"cell": {"a": 6.056}, "sites": [["Ti", "4a", 0, 0, 0], ["V", "4b", 0.5, 0.5, 0.5], ["Ru", "8c", 0.25, 0.25, 0.25]], "relaxed_in": "r²SCAN", "starting_structure": "a calculated one from the Materials Project"}, "ground_state": {"method": "r²SCAN", "program": "dft", "energy_above_hull_meV_per_atom": 38}, "notes_on_the_results": {"notes": ["By their coarse meshes of k-points, the list's energies can be several meV off.", "Spins are opposed in 2/3 of the V–V pairs at 4.28 Å and in none at 6.06 Å. The spins form alternating (100) layers, 3.0 Å apart.", "This is the lowest state found from seven collinear starts. The list's distances and energies, per V, are from rougher runs with fewer k-points, on the structure relaxed from parallel spins. With the two compared states relaxed and with the full k-points, this state lies 12.0 meV per V below parallel spins. The list leaves out further states, from −3.3 up.", "In its magnetic order, a distortion strains the crystal by up to 0.4%, which is averaged out in the structure that is given."]}}